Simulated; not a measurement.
{"step": "Ni(acac)2* → Ni(CH3C(O)CC(CH3)O)(acac)* + H*", "covered_by": "C2H5*, 5 in the cell, or 3.0 a nm²", "abbreviations": {"acac": "acetylacetonate, C5H7O2"}, "face": "NiAl(110)", "about": "Part of a network of reactions for the thermal atomic layer deposition of NiAl on itself. The slab was cut from the crystal at rev-vdW-DF2's lattice (a = 2.881 Å), and is 6.2 Å thick, with its lowest 50% of atoms held and Al and Ni outermost. In rev-vdW-DF2 it had the lowest surface energy of 8 endings of 5 low-index faces that aren't polar, each in its smallest cell, at chemical potentials midway between those of the film's equilibria with its two neighbouring solids. In rev-vdW-DF2's tests of this slab with Cl, CO and an adatom, a finer k-mesh than the energies' moved an energy of adsorption by up to 0.02 eV (1.2%), a wider cell (where the site was the same) by 0.01 eV (1.1%), and more held layers by 0.04 eV (2.9%), where the percentages are of those energies' mean size.", "method": "Plane-wave PAW DFT in our DFT code. rev-vdW-DF2 made the structures and vibrations, from starts that learned potentials proposed, and r²SCAN+rVV10, optB88-vdW and RPBE are single points on those structures. optB88-vdW is close kin to rev-vdW-DF2, so their agreement shows little. RPBE has no dispersion, so it binds large fragments too weakly, to the slab and to each other. A star marks what is adsorbed. Energies are electronic, with no zero-point energy unless they say so. PET-MAD ran with D3 dispersion. The slab is Al56Ni56, with its lowest 56 atoms held, in a cell of 1.64 nm² by 25 Å, with a dipole correction. Its k-mesh is 2×2 shifted for structures and 3×3 for energies, which are extrapolated from a Gaussian smearing of 0.2 eV. Each energy had a search for lower electronic states. rev-vdW-DF2's also tested for a magnet, and the other methods have spin only where it found one. In a bond or a structure the slab's atoms are marked (s) and the layer's (l), and z is from the slab's highest atom under the layer alone. Atoms count as bonded within 1.22 times the sum of their covalent radii plus 0.1 Å, and hollows of different stacking aren't told apart. Wavenumbers are with the slab held still, so by the reduced mass the stretch of a bond to one of its atoms is too low, by up to about half where that atom is much the lighter. The layer is held still too, so the stretch of a heavy atom's bond to one of its light atoms can be several times too low. The layer's copies are spectators, and whatever the equation names is added to them. Every structure has that same count, which stay whole on the slab but are arranged anew, and its energy is taken against the layer alone, as its own search arranged it, which needn't be the lowest way. What is added can squeeze the spectators into the rest of a small cell, which can cost more than on a wide face at this coverage. Only a metal atom that is added, bare or in a complex, may bond to spectators, and not if one of its ligands is their like. Any other bond to one counts as another species, and so as another step. Whether such a layer would form, or last at a process's temperature, isn't tested here. Each reactant and product is at its lowest found, in a cell of its own with the whole layer. But Ni(acac)2* was sought by landing the free molecule, so a lower form may lie behind a barrier. A path may pass through such a form, and the values still count from the given one.", "the_layer_alone_in_rev-vdW-DF2": {"copies_by_their_bonds": {"C to 1 Al": 3, "C to 1 Al and 1 Ni": 2}}, "search": "The learned potential PET-MAD began 18 scans and 40 guesses with the bonds half made, tried tops in 64 further arrangements of the spectators, and refined the lowest. DFT tried 3 of its lowest paths, and a lower one may exist. Moves between sites, of the spectators too, are taken to be faster than the step.", "known_errors": ["Against 15 barriers of small molecules on Ru, Rh, Ir and NiAl, derived from measurements (three are those of functionals that match molecular beams, one of them RPBE), the mean absolute error was 0.41 eV (46% of the mean size) in rev-vdW-DF2, 0.50 (55%) in r²SCAN+rVV10, 0.35 (39%) in optB88-vdW and 0.16 (18%) in RPBE. On average rev-vdW-DF2 put the 7 from the gas 0.56 eV (77%) too low, the 5 splittings on the surface 0.29 eV (31%) too low and the 3 recombinations 0.28 eV (22%) too high. In rev-vdW-DF2, 29 differences between them of over 0.2 eV (0.87 on average) were 58% off, and 86% had the right sign. So rev-vdW-DF2 missed our pass mark (0.2 eV and 25%, with differences under 50% off and 85% right in sign). RPBE met it. Trends between faces are barely tested. No measured case had a halogen, a precursor or a large ligand, or was on Mo or a silicide.", "In all 26 whole reactions that were checked against tabulated enthalpies (of metal halides, carbonyls and RuO₄), all four methods put the way from the gaseous precursor to the film too far uphill, by a mean 1.6 to 1.9 eV a molecule (47% to 57% of the mean size). Their spread doesn't show this error, and how it's shared among the steps is unknown.", "That check is of clean faces. Among spectators only two values were checked, water's binding among O on Ru and CO's barrier to burning among O on Rh (with 0.44 of a layer, against the measured 0.5), and the mean absolute error was 0.18 eV (20% of the mean size) in rev-vdW-DF2, 0.33 (37%) in r²SCAN+rVV10, 0.18 (21%) in optB88-vdW and 0.27 (30%) in RPBE. These are too few for a pass.", "A lower arrangement may exist. A fragment that is no step's reactant has seldom had such a start.", "Of 161 random states and tops on covered faces, a search twice as long from another seed found one lower by over 0.1 eV for 29 (18%), by 1.12 eV at most, and only a higher one for 25. It found one for 1 of the 2 that had none.", "In 14 random cases with no spin in the narrower cells, VASP's r²SCAN+rVV10 gave the saddles' heights over their two ends within 0.008 eV of this program's on average (1.0% of their mean size), and 0.04 eV at worst."], "outcome": "The top is a saddle that was converged on DFT's forces, with a negative curvature along its mode. DFT relaxations from its two sides gave the structures before and after it. Those could stop at 0.05 eV/Å, so either may be a shelf and no true minimum.", "top_above_the_reactants_eV": {"covered": {"rev-vdW-DF2": 1.92, "r²SCAN+rVV10": 2.33, "optB88-vdW": 2.1, "RPBE": 2.61, "range": "0.69 eV, 31% of their mean size (0.41 eV without RPBE)"}, "clean": {"rev-vdW-DF2": 1.68, "r²SCAN+rVV10": 2.02, "optB88-vdW": 1.84, "RPBE": 2.39}}, "top_above_the_free_molecule_eV": {"covered": {"rev-vdW-DF2": 0.04, "r²SCAN+rVV10": 0.03, "optB88-vdW": -0.24, "RPBE": 2.89, "range": "3.13 eV, 391% of their mean size (0.28 eV without RPBE)", "signs": "differ"}, "clean": {"rev-vdW-DF2": -0.09, "r²SCAN+rVV10": -0.33, "optB88-vdW": -0.19, "RPBE": 2.46}}, "rise_of_the_top_from_the_clean_face_eV": {"rev-vdW-DF2": 0.13, "r²SCAN+rVV10": 0.36, "optB88-vdW": -0.05, "RPBE": 0.43, "range": "0.48 eV, 198% of their mean size (0.41 eV without RPBE)", "signs": "differ"}, "rates": {"about": "By transition-state theory, at kT/h over the highest in free energy of the top and the two sides, with no tunnelling, diffusion or count of equivalent paths. Where two fragments meet, a constant is per site, and is to be multiplied by both coverages. The adsorbate's atoms vibrate harmonically on a rigid slab, with imaginary modes and those under 50 cm⁻¹ raised to that, which understates the entropy of what is loosely bound. They leave out the layer's own vibrations and the entropy of its arrangements. The products apart have no energy here, so no rise to them is counted.", "°C": [200, 300, 400], "forward": {"rev-vdW-DF2_zero_point_change_to_the_top_eV": -0.13, "rev-vdW-DF2_prefactor_over_the_top_at_300_°C_per_s": "2.1e+11", "log10_rate_constant_per_s": {"rev-vdW-DF2": [-7.7, -4.4, -2.1], "r²SCAN+rVV10": [-12.1, -8.0, -5.2], "optB88-vdW": [-9.6, -6.0, -3.4], "RPBE": [-15.0, -10.5, -7.2], "range": [7.3, 6.1, 5.1], "range_without_RPBE": [4.4, 3.6, 3.1]}}, "from_the_gas": {"about": "Of an ideal gas that is trapped at every collision, and then either leaves or takes this step, on 15 sites a nm². It assumes a free way to where the path begins, which may be a ready hole in the layer, so the real chance may be orders of magnitude lower.", "collisions_per_site_and_s_at_10_Pa": [5000.0, 4600.0, 4200.0], "log10_chance_per_collision_if_the_way_in_is_free": {"rev-vdW-DF2": [-6.0, -6.1, -6.1], "r²SCAN+rVV10": [-5.9, -6.0, -6.0], "optB88-vdW": [-3.0, -3.6, -4.0], "RPBE": [-36.3, -31.1, -27.4], "range": [33.3, 27.5, 23.4], "range_without_RPBE": [3.0, 2.5, 2.1]}}}, "in_rev-vdW-DF2": {"apart": {"Ni(acac)2*": "Ni to 2 Al and 2 Ni; O to 1 Al (×2)"}, "along_the_path": {"before": {"eV_against_the_top_on_the_structures_mesh": -0.23, "parting_C8–H9_Å": 1.17, "bonded": "C to 1 Al and 1 Ni; H to 1 Ni; C to 1 Ni; O to 1 Al"}, "top": {"eV_against_the_top_on_the_structures_mesh": 0.0, "parting_C8–H9_Å": 1.58, "bonded": "C to 1 Al and 1 Ni (×2); H to 1 Ni; O to 1 Al"}, "after": {"eV_against_the_top_on_the_structures_mesh": -0.84, "parting_C8–H9_Å": 2.94, "bonded": "C to 1 Al and 1 Ni (×2); H to 1 Al and 2 Ni; O to 1 Al"}}, "at_the_top": {"bonds_to_the_slab_Å": {"C8–Al(s)": [2.03], "C8–Ni(s)": [2.11], "H9–Ni(s)": [1.5], "C10–Ni(s)": [2.04], "C10–Al(s)": [2.55], "O15–Al(s)": [1.86]}, "own_bonds_Å": {"C2–C6": 1.5, "Ni1–O7": 1.9, "C6–O7": 1.26, "C6–C8": 1.47, "C8–C10": 1.53, "C10–C11": 1.52, "Ni1–O15": 1.92, "C10–O15": 1.45, "C16–C20": 1.5, "Ni1–O21": 1.84, "C20–O21": 1.29, "C20–C22": 1.4, "C22–C24": 1.4, "C24–C25": 1.5, "Ni1–O29": 1.85, "C24–O29": 1.28}, "bader_charge_e": -1.46, "bader_charges_e": {"Ni1": 0.97, "C2": -0.01, "C6": 0.79, "O7": -1.08, "C8": -0.71, "C10": 0.26, "C11": 0.03, "O15": -1.2, "C16": 0.01, "C20": 0.72, "O21": -1.08, "C22": -0.04, "C24": 0.73, "C25": 0.02, "O29": -1.08}, "work_function_eV": {"the_layer_alone": 4.17, "with_it": 3.97}, "wavenumbers_cm-1": "861i 43 46 68 74 78 87 90 92 105 149 154 162 174 188 206 220 240 250 259 268 281 321 356 363 396 432 439 464 475 531 552 598 617 645 660 684 692 718 769 783 865 920 938 942 978 990 1000 1006 1012 1013 1018 1049 1106 1178 1208 1274 1329 1336 1340 1342 1383 1385 1402 1405 1415 1418 1420 1428 1437 1479 1515 1523 1846 2894 2896 2899 2946 2949 2992 2998 3006 3032 3039 3042 3046 3118", "to_the_nearest_spectators_Å": ["H14–H(l) 2.00", "H26–H(l) 2.21", "O15–H(l) 2.42"], "structure_Å": "Ni1 0.00 0.00 2.78; C2 -2.37 3.44 3.00; H3 -1.83 4.32 3.38; H4 -3.00 3.02 3.79; H5 -2.99 3.80 2.15; C6 -1.38 2.43 2.52; O7 -1.12 1.45 3.27; C8 -0.63 2.59 1.26; H9 -0.90 1.06 0.99; C10 0.88 2.41 1.50; C11 1.43 3.20 2.67; H12 1.11 2.74 3.62; H13 2.53 3.21 2.66; H14 1.08 4.24 2.65; O15 1.21 1.02 1.69; C16 2.46 -3.24 3.42; H17 2.62 -3.67 2.42; H18 3.32 -2.60 3.64; H19 2.40 -4.06 4.15; C20 1.20 -2.43 3.38; O21 1.32 -1.28 2.82; C22 0.01 -2.95 3.90; H23 0.02 -3.96 4.30; C24 -1.20 -2.24 3.93; C25 -2.45 -2.88 4.45; H26 -3.21 -2.91 3.65; H27 -2.87 -2.28 5.27; H28 -2.27 -3.91 4.81; O29 -1.33 -1.02 3.56; Al(s) -1.04 3.99 -0.15; Ni(s) -1.16 1.45 -0.43; Al(s) 1.45 0.50 -0.08; Ni(s) 1.51 3.04 -0.34; H(l) 1.41 6.20 2.42; H(l) -4.46 -3.72 2.03; H(l) 3.32 0.91 2.87"}}, "notes": ["In RPBE the reactant lies above the free molecule at this structure, so barriers and rates from that state mean little there."], "doubts": ["The barrier to getting through the layer from the gas has no estimate here, and may be what limits this step."], "run_times": ["a search for a fragment's layers with the learned potential PET-MAD (238 atoms): 16,288 s on 16 vCPUs (Intel Xeon).", "anneals by molecular dynamics, and relaxations with a learned potential, and not DFT (147 atoms): 121 s on one shared H100.", "relaxations with a learned potential, and not DFT (147 atoms): 2 s on one shared H100.", "rev-vdW-DF2 relaxation of a slab in our DFT code, 4 runs (147 atoms): 197 to 378 s each on 16 vCPUs (AMD EPYC, Intel Xeon).", "rev-vdW-DF2 single point on a slab in our DFT code, with a search for lower electronic states, 3 runs (147 to 176 atoms): 119 to 873 s each on 16 vCPUs (AMD EPYC, Intel Xeon).", "a search for a fragment's poses with the learned potential PET-MAD (141 atoms): 1,424 s on 16 vCPUs (AMD EPYC).", "a search for a step's saddles with the learned potential PET-MAD, 2 runs (141 to 176 atoms): 2,386 to 2,916 s each on 16 vCPUs (AMD EPYC, Intel Xeon).", "a search for a fragment's poses among spectators with the learned potential PET-MAD (176 atoms): 3,088 s on 16 vCPUs (Intel Xeon).", "rev-vdW-DF2 search for a saddle and its ends in our DFT code, with the learned potential PET-MAD choosing the steps (176 atoms): 3,148 s on 16 vCPUs (AMD EPYC).", "r²SCAN+rVV10 single point on a slab in our DFT code, with a search for lower electronic states, 2 runs (147 to 176 atoms): 362 to 1,026 s each on 16 vCPUs (AMD EPYC, Intel Xeon).", "optB88-vdW single point on a slab in our DFT code, with a search for lower electronic states, 2 runs (147 to 176 atoms): 163 to 194 s each on 16 vCPUs (Intel Xeon).", "RPBE single point on a slab in our DFT code, with a search for lower electronic states, 2 runs (147 to 176 atoms): 55 to 86 s each on 16 vCPUs (AMD EPYC).", "rev-vdW-DF2 force constants of an adsorbate by finite differences in our DFT code, 5 runs (176 atoms): 1,063 to 3,106 s each on 16 vCPUs (AMD EPYC, Intel Xeon)."]}